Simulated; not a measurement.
{"formula": "Ba4GeP4", "space_group": "P4_2/nmc", "property": "relaxed structure and formation energy", "method": {"name": "r²SCAN+rVV10", "program": "dft"}, "notes": ["A learned potential took the relaxation's first steps, and DFT finished it. No distortion of lower symmetry was looked for, except any that an order of spins or orbitals brings, so the crystal may be unstable against one.", "The hull is built from a list of measured and predicted phases of these elements, in the same method. Most of those were relaxed by a learned potential and then loosely by DFT, which in a few left the potential's cell as it was.", "The formation energy is relative to bcc Ba, diamond Ge and black P (measured enthalpies usually start from red P or else from white P, which lies higher)."], "caution": "Some of these results are doubtful; see the notes after them.", "structure": {"origin_choice": 2, "cell": {"a": 9.17, "c": 6.686}, "sites": [["Ba", "8g", 0.25, 0.019, 0.5682], ["Ge", "2a", 0.75, 0.25, 0.75], ["P", "8g", 0.25, 0.5322, 0.0547]], "relaxed_in": "r²SCAN+rVV10", "before_relaxation": {"source": "a calculated one from the Alexandria database", "space_group": "P4_2/nmc", "origin_choice": 2, "cell": {"a": 9.256, "c": 6.757}, "sites": [["Ba", "8g", 0.25, 0.0182, 0.5687], ["Ge", "2a", 0.75, 0.25, 0.75], ["P", "8g", 0.25, 0.5321, 0.0538]]}}, "values": {"formation_energy_eV_per_atom": -1.122, "energy_above_hull_meV_per_atom": 31, "cohesive_energy_eV_per_atom": 4.14, "band_gap_eV": 0.55, "gap_is_direct": false, "least_direct_gap_eV": 0.62, "density_g_per_cm3": 4.41, "volume_Å3_per_atom": 31.24, "magnetic_order": "none", "dimensions_of_bonding": 3, "is_polar": false, "nearest_neighbours_Å": {"Ge–P": 2.39, "Ba–Ge": 3.26}, "neighbours": {"Ba": "1 Ge at 3.26 Å and 6 P at 3.28 to 3.47 Å [BaP₆ octahedron, angles 69 to 101°]", "Ge": "4 P at 2.39 Å and 4 Ba at 3.26 Å [GeP₄ tetrahedron, angles 107 to 114°]", "P": "1 Ge at 2.39 Å and 6 Ba at 3.28 to 3.47 Å"}, "lowest_mixture_of_other_formulas": [{"formula": "Ba2GeP2", "space_group": "P2_1/c", "share_of_atoms": 0.556, "formation_energy_eV_per_atom": -1.07, "structure_is_from": "the Materials Project"}, {"formula": "Ba5P4", "space_group": "Cmce", "share_of_atoms": 0.25, "formation_energy_eV_per_atom": -1.291, "structure_is_from": "the Materials Project"}, {"formula": "Ba3P4", "space_group": "Fdd2", "share_of_atoms": 0.194, "formation_energy_eV_per_atom": -1.186, "structure_is_from": "the Materials Project"}], "energy_above_that_mixture_meV_per_atom": 26}, "notes_on_the_results": {"notes": ["With a gap as narrow as this crystal's, r²SCAN+rVV10 can put the wrong valley lowest, as it does in Ge.", "Through its 6 P, Ba shares a face with 1 Ge, edges with 12 Ba, and corners with 6 Ba (Ba–P–Ba 163 to 164°) and 3 Ge. Through its 4 P, Ge shares faces with 4 Ba, and corners with 12 Ba.", "The crystal lies 31 meV per atom above another structure of this formula, one from the Materials Project in space group P-43n. That structure has a formation energy of −1.153 eV per atom and 31.2 Å³ per atom, and is listed with 72 atoms in its primitive cell. On its own mesh of k-points, that structure's gap is 1.2 eV in r²SCAN+rVV10. The Materials Project or the COD lists a sample in that space group.", "No moments survive from a start with parallel spins.", "The band gap is indirect, from Γ to a point near k = (0, 0, 0.25). At their nearest, the two edges' k-points lie 0.23 Å⁻¹ apart. The least direct gap lies at a point near k = (0, 0, 0.18). Here k is in the reciprocal axes of the conventional cell.", "At its size, the gap in r²SCAN+rVV10 is typically 20 to 40% too narrow, by our tests, and can be under half the real one."], "on_the_method": {"known_error": "On compounds with a large volume per atom in our tests, it missed measured formation enthalpies by 0.06 eV per atom and volumes by 1.7% on average. Its competing phases and elements may have used any of our builds. Put on one zero, their energies agreed within 0.13 meV per atom in nine of ten, but about one magnetic run in fifty ended in another state."}}, "run_times": {"relaxation_and_ground_state": ["The learned potential PET-MAD, first guess at the structure, which DFT may not use (18 atoms): 15 s on 4 vCPUs (AMD EPYC).", "r²SCAN+rVV10 single point, 2 runs (18 atoms): 18 s (16 k-points, spin-polarised) and 20 s (72 k-points) on 4 vCPUs (AMD EPYC).", "r²SCAN+rVV10 relaxation (18 atoms, 54 k-points, 5 steps): 13 s on 16 vCPUs (AMD EPYC).", "r²SCAN+rVV10 single point with band energies, 2 runs (18 atoms, 54 k-points): 9 s (bands at 14 k-points) and 14 s (bands at 48 k-points) on 16 vCPUs (AMD EPYC).", "Together these used 13 vCPU-minutes."]}}